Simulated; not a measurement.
{"formula": "PtO2", "space_group": "Pa-3", "property": "electronic permittivity and Born charges", "method": {"name": "HSE06 perturbation theory, with the ions held, on the structure from r²SCAN", "program": "dft", "known_error": "In our tests of HSE06 on 19 crystals without moments, the electronic permittivity was typically 2% from the measured one, and at worst 35% too low."}, "notes": ["The indices and the reflectance, at normal incidence, hold well below the gap and above the vibrations, and the polarisability is by Clausius and Mossotti's relation.", "Tensors have x along a and y in the plane of a and b, and a Born tensor is that of the atom at its site's listed position, with a row for each direction of the field.", "The structure's stability wasn't tested in HSE06.", "The remaining notes are on the crystal's structure and ground state.", "A real form can lie above another if it is made at high pressure or temperature. DFT can also misrank two forms, as r²SCAN puts rutile above anatase, and hcp Co above bcc."], "caution": "Some of these results are doubtful; see the notes after them.", "values": {"electronic_permittivity": 8.92, "refractive_index": 2.99, "principal_refractive_indices": [2.987, 2.987, 2.987], "birefringence": 0.0, "reflectance_below_the_gap": 0.248, "electronic_polarisability_Å3_per_formula_unit": 5.15, "electronic_permittivity_tensor": [[8.92, 0, 0], [0, 8.92, 0], [0, 0, 8.92]], "born_charges_e": [{"site": "Pt", "mean": 3.0, "tensor": [[3.0, -1.31, -0.98], [-0.98, 3.0, -1.31], [-1.31, -0.98, 3.0]]}, {"site": "O", "mean": -1.5, "tensor": [[-1.5, 0.46, 0.32], [0.32, -1.5, 0.46], [0.46, 0.32, -1.5]]}]}, "structure": {"cell": {"a": 4.919}, "sites": [["Pt", "4a", 0, 0, 0], ["O", "8c", 0.3443, 0.3443, 0.3443]], "relaxed_in": "r²SCAN", "starting_structure": "a calculated one from the Materials Project"}, "ground_state": {"method": "r²SCAN", "program": "dft", "energy_above_hull_meV_per_atom": 54, "magnetic_order": "none"}, "notes_on_the_results": {"notes": ["Where the gap without exact exchange is narrow or closed, as it is here, HSE06's electronic permittivity can be far off.", "Spin–orbit coupling closes the gap in r²SCAN, so these values, which leave it out, may be far off.", "The remaining notes are on the crystal's structure and ground state.", "The crystal lies 54 meV per atom above another structure of this formula, a measured one (COD 1530633) in space group Pnnm.", "In r²SCAN, a gap as narrow as this crystal's is often half the real one, or less.", "Spin–orbit coupling takes the ground state's density of states at the Fermi level from 0.00 to 0.08 per eV per atom."]}, "run_times": {"this_property": ["HSE06 single point (12 atoms, 5×5×5 k-mesh): 12 s on 16 vCPUs (AMD EPYC).", "HSE06 DFPT permittivity and Born charges with their ground state (12 atoms, 5×5×5 k-mesh, further k-points of its own for the field's response): 50 s on 16 vCPUs (AMD EPYC).", "Together these used 17 vCPU-minutes."]}}